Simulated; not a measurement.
{"fragment": "Ni(CH2CHCH2)Cp", "formula": "NiC8H10", "covered_by": "CH3*, 6 in the cell, or 5.2 a nm²", "abbreviations": {"Cp": "cyclopentadienyl, C5H5"}, "face": "NiSi₂(111)", "about": "Part of a network of reactions for the thermal atomic layer deposition of NiSi2 on itself. The slab was cut from the crystal at rev-vdW-DF2's lattice (a = 5.437 Å), and is 10.9 Å thick, with its lowest 50% of atoms held and Si outermost. In rev-vdW-DF2 it had the lowest surface energy of 18 endings of 9 low-index faces that aren't polar, each in its smallest cell, at chemical potentials midway between those of the film's equilibria with its two neighbouring solids. In rev-vdW-DF2's tests of this slab with Cl, CO and an adatom, a finer k-mesh than the energies' moved an energy of adsorption by up to 0.02 eV (2.5%), a wider cell (where the site was the same) by 0.009 eV (1.1%), and more held layers by 0.01 eV (1.2%), where the percentages are of those energies' mean size.", "method": "Plane-wave PAW DFT in our DFT code. rev-vdW-DF2 made the structures and vibrations, from starts that learned potentials proposed, and r²SCAN+rVV10, optB88-vdW and RPBE are single points on those structures. optB88-vdW is close kin to rev-vdW-DF2, so their agreement shows little. RPBE has no dispersion, so it binds large fragments too weakly, to the slab and to each other. A star marks what is adsorbed. Energies are electronic, with no zero-point energy unless they say so. PET-MAD ran with D3 dispersion. The slab is Ni36Si72, with its lowest 54 atoms held, in a cell of 1.15 nm² by 30 Å, with a dipole correction. Its k-mesh is 2×2 shifted for structures and 3×3 shifted for energies, which are extrapolated from a Gaussian smearing of 0.2 eV. Each energy had a search for lower electronic states. rev-vdW-DF2's also tested for a magnet, and the other methods have spin only where it found one. In a bond or a structure the slab's atoms are marked (s) and the layer's (l), and z is from the slab's highest atom under the layer alone. Atoms count as bonded within 1.22 times the sum of their covalent radii plus 0.1 Å, and hollows of different stacking aren't told apart. Wavenumbers are with the slab held still, so by the reduced mass the stretch of a bond to one of its atoms is too low, by up to about half where that atom is much the lighter. The layer is held still too, so the stretch of a heavy atom's bond to one of its light atoms can be several times too low. The layer's copies are spectators, and whatever the equation names is added to them. Every structure has that same count, which stay whole on the slab but are arranged anew, and its energy is taken against the layer alone, as its own search arranged it, which needn't be the lowest way. What is added can squeeze the spectators into the rest of a small cell, which can cost more than on a wide face at this coverage. Only a metal atom that is added, bare or in a complex, may bond to spectators, and not if one of its ligands is their like. Any other bond to one counts as another species, and so as another step. Whether such a layer would form, or last at a process's temperature, isn't tested here.", "the_layer_alone_in_rev-vdW-DF2": {"copies_by_their_bonds": {"C to 1 Si": 6}}, "known_errors": ["Against 9 binding energies of H, O and small molecules on Ru, Rh and Ir, derived from measurements, the mean absolute error was 0.33 eV (29% of the mean size) in rev-vdW-DF2, 0.49 (43%) in r²SCAN+rVV10, 0.33 (29%) in optB88-vdW and 0.29 (25%) in RPBE. In rev-vdW-DF2, all of them were too strong. RPBE's error is mostly that of NH₃ and two alkanes, which it binds too weakly or not at all. In rev-vdW-DF2, 7 differences between them of over 0.2 eV (0.61 on average) were 25% off, and 100% had the right sign. So rev-vdW-DF2 missed our pass mark (0.2 eV and 25%, with differences under 50% off and 85% right in sign). Trends between faces are barely tested. No measured case had a halogen, a precursor or a large ligand, or was on Mo or a compound.", "In all 26 whole reactions that were checked against tabulated enthalpies (of metal halides, carbonyls and RuO₄), all four methods put the way from the gaseous precursor to the film too far uphill, by a mean 1.6 to 1.9 eV a molecule (47% to 57% of the mean size). Their spread doesn't show this error, and how it's shared among the steps is unknown.", "That check is of clean faces. Among spectators only two values were checked, water's binding among O on Ru and CO's barrier to burning among O on Rh (with 0.44 of a layer, against the measured 0.5), and the mean absolute error was 0.18 eV (20% of the mean size) in rev-vdW-DF2, 0.33 (37%) in r²SCAN+rVV10, 0.18 (21%) in optB88-vdW and 0.27 (30%) in RPBE. These are too few for a pass.", "A lower arrangement may exist. A fragment that is no step's reactant has seldom had such a start.", "Of 161 random states and tops on covered faces, a search twice as long from another seed found one lower by over 0.1 eV for 29 (18%), by 1.12 eV at most, and only a higher one for 25. It found one for 1 of the 2 that had none.", "In 14 random cases with no spin in the narrower cells, VASP's r²SCAN+rVV10 gave the saddles' heights over their two ends within 0.008 eV of this program's on average (1.0% of their mean size), and 0.04 eV at worst."], "search": "The learned potential PET-MAD relaxed 56 starts, and then 32 changes to the lowest. The starts brought the free molecule down onto the layer or into a hole in it, or took its poses from the clean face, so a lower form may lie behind a barrier. Another learned potential relaxed the lowest again. DFT relaxed 5 of the proposed structures.", "reaction": "Ni(CH2CHCH2)Cp(g) → Ni(CH2CHCH2)(Cp)*", "its_energy_eV": {"covered": {"rev-vdW-DF2": -0.72, "r²SCAN+rVV10": -0.92, "optB88-vdW": -0.9, "RPBE": 1.38, "range": "2.30 eV, 235% of their mean size (0.20 eV without RPBE)", "signs": "differ, but only by RPBE's"}, "clean": {"rev-vdW-DF2": -1.72, "r²SCAN+rVV10": -1.94, "optB88-vdW": -1.84, "RPBE": -0.45}}, "rise_from_the_clean_face_eV": {"rev-vdW-DF2": 1.0, "r²SCAN+rVV10": 1.02, "optB88-vdW": 0.94, "RPBE": 1.82, "range": "0.88 eV, 74% of their mean size (0.08 eV without RPBE)", "signs": "agree"}, "entrance": "PET-MAD pressed the molecule through the layer onto the slab and lifted it off in several ways, and DFT relaxed only the highest point of the lowest one or two, with the height of its centre held and springs that keep its bonds from stretching far, which can raise it. A point whose layer then moved by over 0.8 Å is passed over, so the easiest way in may be lower. It lay 3.8 Å from the slab, and at -0.25 eV against the free molecule in rev-vdW-DF2. So no clear barrier over the gas was seen, but the potential may hide one further in. The layer moved by up to 0.6 Å in that relaxation, so a point further in may lie higher.", "in_rev-vdW-DF2": {"bonded": "Ni to 1 Si; C to 1 Si", "bonded_on_the_clean_face": "Ni to 1 Si; C to 1 Si", "bonds_to_the_slab_Å": {"Ni1–Si(s)": [2.33], "C7–Si(s)": [1.93]}, "own_bonds_Å": {"Ni1–C2": 1.96, "Ni1–C5": 2.09, "C2–C5": 1.4, "C5–C7": 1.51, "Ni1–C10": 2.21, "Ni1–C12": 2.12, "C10–C12": 1.41, "Ni1–C14": 2.07, "C12–C14": 1.44, "Ni1–C16": 2.2, "C14–C16": 1.43, "Ni1–C18": 2.25, "C10–C18": 1.43, "C16–C18": 1.41}, "bader_charge_e": -0.7, "bader_charges_e": {"Ni1": 0.35, "C2": -0.12, "C5": -0.09, "C7": -0.6, "C10": -0.1, "C12": -0.12, "C14": -0.13, "C16": -0.1, "C18": -0.09}, "work_function_eV": {"the_layer_alone": 4.17, "with_it": 3.8}, "to_the_nearest_spectators_Å": ["H9–H(l) 1.93", "H4–C(l) 2.40", "H17–H(l) 2.42"], "structure_Å": "Ni1 0.00 0.00 2.44; C2 -0.86 1.75 2.53; H3 -1.57 1.68 3.37; H4 -1.30 2.04 1.58; C5 0.50 2.00 2.75; H6 0.83 1.98 3.80; C7 1.42 2.85 1.91; H8 1.45 3.85 2.39; H9 2.45 2.47 2.01; C10 1.21 -0.79 4.11; H11 2.10 -0.32 4.51; C12 1.15 -1.69 3.03; H13 1.98 -2.07 2.44; C14 -0.23 -2.02 2.83; H15 -0.60 -2.70 2.06; C16 -1.01 -1.37 3.83; H17 -2.09 -1.43 3.96; C18 -0.12 -0.59 4.61; H19 -0.40 0.08 5.42; Si(s) -0.56 -0.13 0.18; Si(s) 1.25 3.15 0.02; H(l) 4.20 3.23 2.30; C(l) -2.92 3.79 1.85; H(l) -3.32 -0.39 2.17"}, "run_times": ["a search for a fragment's layers with the learned potential PET-MAD (180 atoms): 7,710 s on 16 vCPUs (AMD EPYC).", "anneals by molecular dynamics, and relaxations with a learned potential, and not DFT (132 atoms): 97 s on one shared H100.", "relaxations with a learned potential, and not DFT, 2 runs (132 to 151 atoms): 1 to 2 s each on one shared H100.", "rev-vdW-DF2 relaxation of a slab in our DFT code, 9 runs (132 to 151 atoms): 87 to 1,185 s each on 16 vCPUs (AMD EPYC, Intel Xeon).", "rev-vdW-DF2 single point on a slab in our DFT code, with a search for lower electronic states, 7 runs (132 to 151 atoms): 36 to 1,023 s each on 16 vCPUs (AMD EPYC, Intel Xeon).", "a search for a fragment's poses with the learned potential PET-MAD (127 atoms): 819 s on 16 vCPUs (AMD EPYC).", "a search for a fragment's poses among spectators with the learned potential PET-MAD (151 atoms): 2,087 s on 16 vCPUs (Intel Xeon).", "r²SCAN+rVV10 single point on a slab in our DFT code, with a search for lower electronic states, 4 runs (132 to 151 atoms): 185 to 295 s each on 16 vCPUs (AMD EPYC, Intel Xeon).", "optB88-vdW single point on a slab in our DFT code, with a search for lower electronic states, 4 runs (132 to 151 atoms): 60 to 144 s each on 16 vCPUs (AMD EPYC, Intel Xeon).", "RPBE single point on a slab in our DFT code, with a search for lower electronic states, 4 runs (132 to 151 atoms): 60 to 199 s each on 16 vCPUs (AMD EPYC, Intel Xeon).", "rev-vdW-DF2 force constants of an adsorbate by finite differences in our DFT code, 4 runs (151 atoms): 856 to 1,647 s each on 16 vCPUs (Intel Xeon).", "rev-vdW-DF2 relaxation with a molecule's height held in our DFT code, with the learned potential PET-MAD choosing the steps, 2 runs (151 atoms): 254 to 302 s each on 16 vCPUs (AMD EPYC, Intel Xeon)."]}